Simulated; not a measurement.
{"material": "amorphous Sb₄₃Se₅₇", "nominal_atomic_percent": {"Sb": 43.0, "Se": 57.0}, "how_its_cells_were_made": "A learned potential (a NEP) cooled 6 melts of about 100 atoms (starting temperature 1200 K) at 0.7 to 2.1 K/ps, under 0.3 GPa, and another, PET-MAD, annealed them. VASP, in r²SCAN+rVV10 without spin, then relaxed each glass's atoms and volume at 0 K. The melts were cooled under a load, which was chosen to bring six trial glasses near their measured densities. So fast a quench leaves more disorder than a real glass has, and the composition may really crystallise or unmix.", "cell": "Number 2 of 6. One cell's values scatter about the glass's.", "atoms_in_the_cell": {"Sb": 44, "Se": 58}, "structure": {"method": "A learned potential's quench, last relaxed in r²SCAN+rVV10 by our DFT code.", "cubic_cell_side_angstrom": 14.584, "positions_angstrom": {"Sb": [[0.87, 2.12, 5.36], [6.31, 6.39, 13.88], [2.87, 8.93, 4.58], [12.41, 3.25, 9.12], [12.2, 12.31, 3.44], [6.79, 8.29, 5.81], [7.85, 2.34, 11.52], [3.03, 13.54, 13.21], [13.45, 12.58, 0.85], [5.82, 0.75, 1.37], [5.36, 12.45, 4.4], [8.25, 6.04, 3.38], [7.91, 13.87, 7.41], [9.5, 13.74, 11.33], [8.14, 9.71, 1.26], [12.21, 4.97, 0.35], [12.59, 9.1, 14.17], [13.24, 7.63, 7.16], [1.77, 4.64, 10.46], [4.35, 3.93, 4.8], [4.96, 1.93, 11.64], [1.95, 4.72, 6.31], [12.22, 0.15, 10.83], [1.13, 4.77, 2.4], [2.72, 0.98, 8.43], [2.49, 12.14, 2.27], [12.29, 14.55, 6.64], [10.26, 12.26, 13.68], [12.64, 6.42, 11.17], [5.83, 9.31, 11.41], [14.31, 2.25, 13.38], [9.32, 6.92, 8.38], [10.64, 10.72, 8.12], [12.07, 7.26, 3.6], [0.14, 11.41, 7.07], [5.77, 5.76, 9.73], [4.97, 12.82, 9.56], [3.35, 9.72, 8.42], [4.69, 4.82, 1.2], [10.39, 3.19, 7.01], [2.26, 9.05, 13.76], [8.93, 14.54, 3.91], [14.13, 11.25, 11.15], [9.14, 2.41, 0.65]], "Se": [[3.7, 8.03, 10.54], [2.9, 2.76, 2.95], [8.2, 10.75, 13.39], [2.4, 13.04, 9.33], [11.09, 7.15, 13.23], [6.23, 11.7, 6.66], [2.54, 11.17, 5.82], [7.38, 5.82, 6.34], [14.19, 5.14, 8.73], [2.4, 5.66, 0.29], [11.76, 1.85, 12.87], [7.49, 7.33, 11.05], [3.06, 0.8, 5.86], [9.9, 1.15, 8.56], [14.43, 1.38, 7.71], [4.93, 10.02, 3.33], [8.81, 8.47, 4.09], [1.21, 2.21, 11.06], [7.52, 3.83, 9.42], [4.53, 4.73, 11.82], [1.0, 14.03, 1.21], [8.45, 7.04, 0.79], [7.86, 0.3, 14.35], [14.05, 13.6, 12.38], [0.81, 9.39, 8.78], [4.42, 12.44, 0.54], [5.4, 8.89, 13.99], [13.65, 6.86, 1.41], [8.08, 9.21, 7.88], [14.17, 6.47, 4.92], [9.83, 12.89, 5.76], [4.78, 6.21, 3.46], [12.61, 12.31, 9.04], [10.7, 9.97, 1.54], [5.46, 0.62, 8.66], [11.32, 8.53, 9.45], [4.23, 1.92, 14.18], [2.55, 11.14, 12.14], [10.74, 4.85, 10.49], [14.12, 4.87, 13.02], [1.16, 10.07, 1.35], [7.11, 0.89, 5.47], [11.62, 10.58, 12.14], [13.84, 3.11, 1.64], [8.31, 4.1, 13.42], [5.44, 13.66, 12.07], [3.35, 4.0, 8.4], [11.78, 14.32, 1.79], [3.7, 7.71, 6.76], [11.65, 1.96, 5.07], [12.96, 9.96, 5.78], [0.06, 8.52, 12.41], [8.85, 11.81, 9.73], [14.03, 13.52, 4.9], [10.76, 5.03, 3.13], [7.27, 2.79, 2.43], [11.02, 6.51, 6.38], [7.44, 12.65, 2.78]]}}, "density": {"method": "The volume that VASP's r²SCAN+rVV10 gave after the learned potential's quench.", "known_error": "It was about 4% under the measured density in 32 chalcogenide glasses and films.", "g_per_cm3": 5.32}, "thermal_conductivity": {"method": "Calculated by the harmonic theory of Allen and Feldman, in r²SCAN+rVV10 without spin, by our plane-wave PAW DFT code. That relaxed the cell's atoms again at its volume, to 0.003 eV/Å, and found its force constants by perturbation theory, at 300 eV and Γ. They were interpolated to 4×4×4 wavevectors, with the long-ranged forces of the Born charges. A mode's diffusivity sums its couplings to the others by the heat flux, and we gave that sum's delta function a Gaussian's standard deviation of 0.33 meV, which is four spacings of the lower half of the modes. The modes have Bose–Einstein statistics, and the structure is frozen at every temperature. Anharmonicity, the long free paths of sound waves, any electrons' heat and a film's interfaces are left out.", "known_error": "It usually reads low, and it failed its check on changes. For about 35 chalcogenide glasses and films at room temperature, it gave a median of about 0.75 of the measured value, and 0.6 to 1.15 for eight in ten. Most bulk selenides read about 0.7, as did Ge₂Sb₂Te₅, the best-measured film, while one laboratory's films and two Te-rich glasses mostly read high. It followed the changes among bulk Ge–Ga–Se glasses, but among like tellurides it did worse than assuming none. Other temperatures are unchecked, and many such glasses soften or crystallise below 600 K.", "at_300_k_w_per_m_k": 0.194, "along_x_y_and_z_at_300_k_w_per_m_k": [0.198, 0.171, 0.212], "by_temperature_w_per_m_k": {"100 K": 0.171, "150 K": 0.184, "200 K": 0.19, "250 K": 0.192, "300 K": 0.194, "400 K": 0.195, "500 K": 0.196, "600 K": 0.197}}, "dielectric_response": {"method": "Perturbation theory in r²SCAN+rVV10 by our DFT code, on one shifted k-point, with the ions' part from the harmonic modes at Γ. One soft mode can dominate that part in a cell.", "known_error": "These weren't checked against measurements, and defect levels in a quenched cell's gap can inflate them. In 99 chalcogenide cells the electronic constant was a median 6% above that of a method in VASP, and the static one 9%. In this cell, the program warned that the k-points may be too few for this response.", "electronic_dielectric_constant": 12.7, "static_dielectric_constant": 33.1, "mean_born_charges_e": {"Sb": 3.22, "Se": -2.44}}, "notes_on_the_results": {"remarks": ["1 of the 6 melts showed Bragg peaks at first, and ended amorphous only when cooled again, faster."]}, "run_times": ["r²SCAN+rVV10 relaxation, perturbation theory with a field and Allen–Feldman sums in our DFT code (102 atoms): 1,353 s on 16 vCPUs (AMD EPYC)."]}